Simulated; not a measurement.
{"formula": "BaPd2InSb", "space_group": "P4/nmm", "property": "Mössbauer parameters", "of": {"nucleus": "121Sb"}, "method": {"name": "r²SCAN+rVV10", "program": "dft", "known_error": "In our tests its isomer shifts missed 16 measured ones by 0.5 mm/s on average, and its quadrupole couplings missed 83 measured ones of various elements, three of them Sb's, by 10% in the median."}, "notes": ["The parameters are for atoms at rest. Velocities are for the γ ray of 37.13 keV. The coupling is eQVzz, for the ground level's tabulated quadrupole moment Q of −543 mb (Stone, IAEA, INDC(NDS)-0833, 2021).", "The isomer shift is against InSb, from the density at the nucleus by a straight line that is fitted to the measured shifts of 16 sites. In our tests that line put InSb itself at +0.47 mm/s, and not at zero. How well it ranks similar crystals hasn't been tested.", "Spin–orbit coupling is left out, which can move the gradients at and beside In and Sb. In our tests it moved some heavy elements' by next to nothing, and Bi's in Bi₂Se₃ by over half."], "structure": {"origin_choice": 2, "cell": {"a": 4.849, "c": 10.352}, "sites": [["Ba", "2c", 0.25, 0.25, 0.2449], ["Pd", "2a", 0.75, 0.25, 0], ["Pd", "2c", 0.25, 0.25, 0.6193], ["In", "2c", 0.25, 0.25, 0.883], ["Sb", "2b", 0.75, 0.25, 0.5]], "relaxed_in": "r²SCAN+rVV10", "starting_structure": "a calculated one from the Open Quantum Materials Database"}, "values": {"sites": {"Sb": {"isomer_shift_mm_per_s": -0.47, "quadrupole_coupling_mm_per_s": 8.77, "Vzz_1e21_V_per_m2": -20.0, "asymmetry": 0, "Vzz_axis": "along c"}}}, "ground_state": {"method": "r²SCAN+rVV10", "program": "dft", "energy_above_hull_meV_per_atom": 115, "magnetic_order": "none"}, "notes_on_the_results": {"notes": ["By Löwdin's projections, Sb's valence shell holds 1.61 s and 3.34 p electrons, of which the p orbital along the axis of Vzz holds 1.24 electrons, and the two across it 1.05 each on average. These counts move charge from anions to cations, so they compare only between sites with like neighbours, and to about 0.03 electron. In our tests an imbalance of under 0.2 electron followed the gradient poorly. In a few test crystals an s electron was worth about −19 mm/s of shift, and a p electron +1."]}, "run_times": {"this_property": ["r²SCAN+rVV10 single point with electric field gradients, 2 runs (10 atoms): 15 s (768 k-points) and 30 s (1,620 k-points) on 16 vCPUs (Intel Xeon).", "r²SCAN+rVV10 single point (10 atoms, 384 k-points): 38 s on 4 vCPUs (Intel Xeon).", "Together these used 15 vCPU-minutes."]}}